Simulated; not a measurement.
{"formula": "Bi2CoMnO6", "space_group": "C2/c", "property": "surface energy and band edges", "of": {"face": "(1 1 0)", "terminations": ["half a plane of O, with Co at 0.19 Å, O at 0.42 Å, BiO2 at 0.87 Å, Mn at 1.33 Å, BiO2 at 1.79 Å, O at 2.23 Å, Co at 2.46 Å, 2 O at 2.69 Å and Bi at 2.97 Å beneath it as cut", "half a plane of O, with Bi at 0.23 Å, O at 0.35 Å, Mn at 0.93 Å, O at 1.51 Å, Bi at 1.62 Å, 2 O at 1.90 Å and Co at 2.13 Å beneath it as cut"]}, "method": {"name": "r²SCAN+U (U = 2.3 eV on Co and 1.7 eV on Mn) on a slab", "program": "dft"}, "notes": ["The cut leaves half of one plane on each side, and a face that ends in a whole plane can have very different values.", "The slab's two sides differ, so its energy and stress are their means, and any pair of numbers is in the order of the terminations.", "The slab is bare and stoichiometric. A learned potential (PET-OMat) chose its cut and starting positions, from which r²SCAN+U relaxed it, with its middle held.", "The values leave out spin–orbit coupling.", "The remaining notes are on the crystal's structure and ground state.", "In our tests on oxides, the gap in r²SCAN with a U missed measured ones by 0.5 eV on average, and was about as often too wide as too narrow.", "r²SCAN+U can choose the wrong magnetic order, or give one to a crystal that really has none."], "caution": "Some of these results are doubtful; see the notes after them.", "values": {"mean_surface_energy_J_per_m2": null, "ionisation_energy_eV": null, "electron_affinity_eV": null}, "structure": {"cell": {"a": 9.548, "b": 5.445, "c": 9.645, "beta": 107.98}, "sites": [["Bi", "8f", 0.1328, 0.2183, 0.6251], ["Co", "4e", 0, 0.2428, 0.25], ["Mn", "4c", 0.25, 0.25, 0], ["O", "8f", 0.0921, 0.1922, 0.0808], ["O", "8f", 0.1522, 0.0412, 0.8413], ["O", "8f", 0.1617, 0.4628, 0.3879]], "relaxed_in": "r²SCAN+U (U = 2.3 eV on Co and 1.7 eV on Mn)", "starting_structure": "a calculated one from the Materials Project", "slab": {"atoms": 100, "thickness_A": 23.3, "surface_cell": {"a": 5.5, "b": 9.65, "gamma": 105.5}}}, "ground_state": {"method": "r²SCAN+U", "program": "dft", "energy_above_hull_meV_per_atom": 22, "magnetic_order": "ferromagnetic"}, "notes_on_the_results": {"notes": ["The slab, or the cell that it's set against, may not have kept the crystal's state of spins and orbitals, since the slab has under a quarter of that cell's gap. So its figures are unreliable, and none is given as a value.", "The cut breaks 9.8 Bi–O (2.23 to 2.65 Å), 5.9 Mn–O (1.90 to 1.94 Å) and 3.9 Co–O (2.08 Å) bonds per nm², besides 5.9 Bi–O (2.73 to 3.01 Å) contacts, for the two new faces together.", "In the slab's middle, the orbitals that have a U started from the crystal's own filling. Near its faces they went on from a thinner slab's, which had started from that too. The free atoms were slightly shaken. Some or all of the outer Co and Mn ions ended in another filling than the crystal's. The outer ions' other fillings weren't searched, and one may lie lower.", "The remaining notes are on the crystal's structure and ground state.", "The crystal's relaxation began in space group C2 with 20 atoms in the primitive cell, and ended within 0.03 Å of the higher symmetry of space group C2/c."], "on_the_method": {"known_error": "None applies, since it gives no value."}}, "run_times": {"this_property": ["The learned potential PET-OMat, first guess at the structure, which DFT may not use (20 atoms): 15 s on 4 vCPUs (AMD EPYC).", "The learned potential PET-OMat, screening and relaxations of candidate slabs, 4 runs (at most 96 atoms): from 73 s (1 face) to 7.5 min (15 faces) on 16 vCPUs (AMD EPYC), summing to 12 min.", "r²SCAN+U relaxation in a fixed cell, 10 runs (spin-polarised): from 40 s (20 atoms, 72 k-points, 5 steps) to 16 min (100 atoms, 15 k-points, cell with vacuum, 9 steps) on 16 vCPUs (AMD EPYC), summing to 52 min.", "r²SCAN+U single point, 2 runs (20 atoms, spin-polarised): 39 s (48 k-points) and 42 s (56 k-points) on 4 vCPUs (AMD EPYC).", "r²SCAN+U single point, 21 runs (spin-polarised): from 11 s (20 atoms, 72 k-points) to 16 min (60 atoms, 100 k-points, cell with vacuum) on 16 vCPUs (AMD EPYC), summing to 78 min.", "r²SCAN+U single point, 3 runs (100 atoms, 60 k-points, spin-polarised, cell with vacuum): 20 to 24 min each on 32 vCPUs (AMD EPYC), summing to 65 min.", "r²SCAN+U single point with band energies, 3 runs (bands at 22 k-points, spin-polarised, cell with vacuum): from 6.5 min (100 atoms, 8 k-points) to 13 min (120 atoms, 12 k-points) on 16 vCPUs (AMD EPYC), summing to 28 min.", "r²SCAN+U single point with band energies (20 atoms, 32 k-points, bands at 1 k-point, spin-polarised): 26 s on 4 vCPUs (AMD EPYC).", "HSE06 single point (20 atoms, 32 k-points, spin-polarised): 47 s on 16 vCPUs (AMD EPYC).", "HSE06 single point, unfinished, 2 runs (60 atoms, 6 k-points, spin-polarised, cell with vacuum): 20 h each on 16 vCPUs (AMD EPYC).", "Together these used 720 vCPU-hours.", "These runs were for 7 cuts of its faces together."]}}